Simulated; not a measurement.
{"formula": "Li2CO3", "space_group": "C2/c", "property": "orbital make-up of the electronic states", "method": {"name": "r²SCAN, with Löwdin's projections of the states", "program": "our DFT code", "known_error": "In our tests on 61 crystals, our DFT code and VASP agreed within 0.05 eV on a centre and 1 point on a share nine times in ten, but another choice of orbitals often changes a share by 10 to 60% of itself, and typically moves a centre by 0.1 eV, or by 0.3 for an early metal's d and 0.7 for a metal's p."}, "notes": ["Our DFT code projects the states on free atoms' orbitals, made orthogonal by Löwdin's method, and our own script averages over energy, so counts and shares are approximate.", "A shell's centre is the mean energy of the middle 80% of its filled states, over all its element's atoms, and its marks are the means around their 10% and 90% points. Its count includes its share of the bonds, so a formally empty shell has one too.", "What a shell has below the lowest energy that is counted, as in the 2s bands of N, O and F, is left out, so its count can be short.", "Energies are from the valence-band top, and states are counted down to −12 eV. A shell may have gaps between its marks, so its centre is a mean and needn't be a level. Weight in a distant band can pull a mark far out, and the centre too.", "The shares of the highest filled and the lowest empty state are means over any states that are degenerate with them. Those within 0.3 eV can differ, since a flatter band nearby can outweigh that state.", "The rest of the states lies in shells that aren't named, such as most elements' outer s, or in no orbital, as between the atoms. Most metals' empty p shells aren't projected on, so their neighbours' counts and shares take in part of that weight.", "The remaining notes are on the crystal's structure and ground state.", "The gap in r²SCAN is typically 20 to 30% too narrow, by our tests."], "caution": "The crystal's structure or ground state is in some doubt; see the notes after the results.", "structure": {"cell": {"a": 8.313, "b": 4.971, "c": 6.127, "beta": 114.12}, "sites": [["Li", "8f", 0.1971, 0.0523, 0.3368], ["C", "4e", 0, 0.5659, 0.25], ["O", "4e", 0, 0.8219, 0.25], ["O", "8f", 0.1467, 0.4352, 0.3135]], "relaxed_in": "r²SCAN", "starting_structure": "a measured one from the Crystallography Open Database"}, "values": {"filled_shells": {"C 2p": {"electrons_per_atom": 1.4, "centre_eV": -5.77, "lower_mark_eV": -6.3, "upper_mark_eV": -4.8}, "O 2p": {"electrons_per_atom": 4.9, "centre_eV": -2.9, "lower_mark_eV": -6.8, "upper_mark_eV": -0.5}}, "shares_within_0.3_eV_of_the_valence_band_top_percent": {"O 2p": 99, "the rest": 1}, "shares_within_0.3_eV_of_the_conduction_band_bottom_percent": {"C 2p": 46, "O 2p": 35, "the rest": 19}, "shares_of_the_highest_filled_state_percent": {"O 2p": 99, "the rest": 1}, "shares_of_the_lowest_empty_state_percent": {"C 2p": 45, "O 2p": 35, "the rest": 21}}, "ground_state": {"method": "r²SCAN", "program": "our DFT code", "energy_above_hull_meV_per_atom": 0, "magnetic_order": "none"}, "notes_on_the_results": {"notes": ["The remaining notes are on the crystal's structure and ground state.", "Learned potentials relaxed some other structures of this formula and put them higher, and DFT didn't calculate them, so one may still be lower."]}, "run_times": {"this_property": ["Our DFT code, r²SCAN single point with density of states (12 atoms, 180 k-points, 1,690-point k-mesh for the density of states): 8 s on 16 vCPUs (AMD EPYC)."]}}